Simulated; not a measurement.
{"formula": "BaSr2Cu", "space_group": "Pnna", "property": "magnetic ground state among collinear orders", "method": {"name": "r²SCAN", "program": "dft", "known_error": "On metals with no moment on V to Ni or in an f shell in our tests, it told rightly whether a magnet has a net moment or is an antiferromagnet in 4 of 7, gave moments to 7 of 18 that have no magnetic order, and made weak magnets' moments several times too large. Its competing phases and elements may have used any of our builds. Put on one zero, their energies agreed within 0.13 meV per atom in nine of ten, but about one magnetic run in fifty ended in another state."}, "notes": ["r²SCAN can give a metal moments that are too large, or that the real one lacks, and can choose the wrong order."], "caution": "Some of these results are doubtful; see the notes after them.", "structure": {"cell": {"a": 7.792, "b": 7.287, "c": 13.47}, "sites": [["Ba", "4d", 0.0768, 0.25, 0.25], ["Sr", "8e", 0.0792, 0.2409, 0.5764], ["Cu", "4c", 0.25, 0, 0.4159]], "relaxed_in": "r²SCAN", "starting_structure": "a calculated one from the Alexandria database"}, "values": {"magnetic_order": "ferromagnetic", "kind_of_order_is_decided_in_this_method": false, "net_moment_μB_per_formula_unit": 0.16, "magnetisation_T": 0.01, "spin_polarisation_at_fermi_level_percent": -4, "list_of_orders": [{"order": "parallel spins", "energy_meV_per_magnetic_atom": 0}, {"order": "no moments", "energy_meV_per_magnetic_atom": 27}]}, "ground_state": {"method": "r²SCAN", "program": "dft", "energy_above_hull_meV_per_atom": 79}, "notes_on_the_results": {"notes": ["By their coarse meshes of k-points, the list's energies can be several meV off.", "The polarisation is averaged over about 0.1 eV, and is negative since it favours the minority spin.", "The magnetic order is undecided, since no order with opposed spins was tried. The values are for parallel spins. The moment lies between the atoms.", "This is the lowest state found from two collinear starts. The list's distances and energies, per Ba, are from rougher runs with fewer k-points, on the structure relaxed from parallel spins. With the two compared states relaxed and with the full k-points, the best other state lies 24 meV per Ba higher. Most of the moment lies outside the spheres of the atoms that count as magnetic, so these energies aren't couplings between those atoms' spins."]}}